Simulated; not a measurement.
{"material": "amorphous SiO₂/largely crystalline HfO₂ with an oxide layer of 75% P and 25% Ge", "family": "dipole layers between amorphous silica and largely crystalline hafnia", "design": {"dopant": "P", "codopant": "Ge", "share": 25}, "added_cations_1e14_per_cm2": {"Ge": 1.81, "P": 5.44}, "method": "Learned potentials made this structure. NEP89 quenched the two films, and PET-MAD relaxed them, and then, with every mass set to 25 u, melted the middle of the stack at 5000 K, held it at 3200 K for 4.5 ps, cooled it to 1400 K in 9 ps and then to 100 K, and relaxed it. r²SCAN at 500 eV (PAW, Γ point, dipole correction) then relaxed it for up to 12 steps, towards 0.12 eV/Å. Atoms tagged 0 stayed where the potentials put them, and those tagged 2 moved as one body. The undoped stacks' and crystalline oxides' values were calculated beforehand in the DFT code, with the same PAW files. A threshold shift is the vacuum step of a blank, which is the same stack with a layer of HfO₂, less this stack's. In trials with P alone, no chain of bonds joined the silica to the hafnia in 3 of 16 cells. The shift of such a cell is that of two separate faces with the oxide between them, and not of a bonded gate stack.", "check_against_measurements": "This method missed its check: for six elements, differences between mean shifts were 0.32 V off, where 0.25 was allowed and predicting no change gives 0.44. That supports a large change's direction, and not its size. The other quantities are unchecked. No measured shift was compared for Ge. No measured shift was compared for P.", "limits": "There is no silicon channel, gate metal or fixed charge, and the layer was put at the interface by hand. The potentials have no explicit long-range electrostatics. PET-MAD's energies favour large dipoles more than r²SCAN's do, so it probably exaggerates differences between layers. The slab's free faces can set its gap. The melt's height is fixed by an assumed volume for each oxide, which the added thickness mostly repeats.", "note": "This is one small glass. Its step scatters from glass to glass by 0.6 to 1.2 V, depending on the layer, so only the mean of many is a prediction. A state's shares are as the DFT code divides it among the atoms, and another division would give other shares.", "zero_of_the_shifts": "The blank only adds HfO₂ to HfO₂, which should shift nothing, yet its vacuum step lies 0.26 ± 0.05 V from that of the stack with no layer, for an unknown cause. So the zero of these shifts is unsure by about that much, and those from the blank were mostly more negative than the measured ones. This layer's mean shift is negative from the blank and positive from the stack with no layer, so the calculation doesn't show which way it moves a threshold.", "threshold_shift_of_all_cells_V": {"mean": -0.185, "standard_error": 0.107, "cells": 119, "mean_from_the_stack_with_no_layer": 0.08}, "r2SCAN": {"vacuum_step_hafnia_less_silica_eV": -2.251, "slab_gap_eV": 3.532, "highest_filled_state_shares": {"Si": 0.01, "O": 0.94, "Hf": 0.02, "Ge": 0.0, "P": 0.03}, "lowest_empty_state_shares": {"Si": 0.0, "O": 0.38, "Hf": 0.62, "Ge": 0.0, "P": 0.0}, "threshold_shift_V": 0.984, "largest_force_left_eV_per_angstrom": 0.062, "dopants": {"Ge": {"effective_coordination_number": 4.37, "oxygen_bond_angstrom": 1.801, "share_of_its_oxygens_on_Si": 0.44, "share_of_its_oxygens_on_Hf": 0.44}, "P": {"effective_coordination_number": 3.92, "oxygen_bond_angstrom": 1.536, "share_of_its_oxygens_on_Si": 0.21, "share_of_its_oxygens_on_Hf": 0.71}}, "Si_O_Si_bridges": 43, "oxygens_on_one_Si": 10, "O_O_bonds": 0}, "structure_from_the_learned_potentials": {"cell_angstrom": [10.5, 10.5, 30.0], "elements": "Si O Si O O O O O O Si O O Si O O O Si O O O Si O O O Si O O O O O Si O Si Si Si Si Si Si O O O O O Si Si O O O Si O O Si O Si Si O O Si O Si O O O O Si O O O O O Si O O O O Hf O O O O Hf O O Hf O Hf Hf O O O O O Hf O Hf O Hf O Hf Hf Hf O Hf O Hf O Hf O Hf O O Hf O O Hf O Hf O O O O O O Hf Hf Hf Hf O O O O Hf O O O O O O O O O Hf O O O O O O O O Ge P O O O O O Ge O O O O P P P O O P O P O", "tags": "110101100111101110000000111110101111000111001001001010011001101110010001122221121222121211112112111212122211222112112211121112211222222211112212111111111111111111111111111", "positions_angstrom": [[9.811, 3.391, 13.492], [8.209, 3.644, 13.858], [9.562, 9.841, 6.452], [9.49, 8.717, 9.543], [8.583, 8.67, 5.843], [10.079, 3.317, 11.891], [1.881, 1.951, 11.96], [3.155, 3.699, 8.007], [9.185, 4.072, 5.747], [2.951, 5.669, 11.335], [0.369, 0.019, 10.962], [2.541, 9.681, 12.272], [7.952, 8.257, 9.586], [2.905, 9.26, 7.739], [4.354, 8.864, 9.883], [5.681, 3.715, 9.648], [2.916, 9.382, 9.34], [1.441, 1.63, 7.442], [7.373, 2.01, 5.926], [2.531, 6.176, 7.456], [7.741, 3.559, 6.378], [5.068, 5.57, 7.736], [2.299, 7.861, 5.516], [6.284, 1.317, 8.198], [1.898, 0.425, 11.4], [1.152, 2.952, 9.695], [7.926, 7.031, 10.672], [4.274, 4.939, 11.853], [5.942, 8.494, 15.144], [8.574, 0.166, 7.468], [6.64, 6.962, 14.908], [7.752, 3.458, 8.033], [5.557, 9.131, 10.921], [6.769, 2.616, 9.086], [5.474, 4.099, 11.244], [6.288, 1.439, 11.769], [7.122, 0.737, 6.941], [2.515, 6.272, 5.839], [0.587, 4.054, 7.462], [2.756, 0.376, 9.99], [5.234, 2.64, 11.89], [3.3, 5.781, 9.762], [2.121, 0.061, 5.538], [1.067, 1.28, 5.873], [6.926, 6.647, 11.898], [4.037, 5.784, 5.362], [10.129, 0.573, 5.539], [1.611, 8.516, 9.789], [3.575, 5.255, 8.291], [0.416, 9.106, 6.963], [6.718, 5.053, 11.672], [7.108, 8.424, 6.542], [0.158, 8.111, 11.937], [5.492, 5.781, 6.176], [1.964, 9.177, 6.413], [5.487, 0.036, 11.748], [5.714, 7.75, 11.792], [1.657, 3.068, 8.178], [7.347, 8.009, 8.102], [1.087, 3.218, 11.278], [6.97, 9.387, 10.17], [6.373, 9.893, 6.383], [2.768, 7.065, 12.054], [1.711, 4.67, 11.572], [0.232, 8.95, 10.54], [0.985, 2.749, 5.164], [1.237, 5.369, 5.291], [7.248, 1.866, 10.496], [6.233, 7.219, 5.91], [6.572, 4.59, 5.85], [0.334, 4.105, 5.861], [7.365, 6.781, 13.486], [9.622, 4.479, 18.891], [2.384, 8.133, 23.015], [0.621, 3.199, 24.83], [4.133, 7.019, 23.302], [5.878, 5.612, 22.816], [0.809, 9.532, 20.46], [5.388, 5.849, 18.788], [7.637, 0.392, 24.767], [5.714, 5.357, 20.617], [4.129, 3.203, 24.829], [0.627, 0.39, 24.773], [4.127, 1.768, 23.304], [7.773, 1.572, 21.01], [0.633, 7.016, 23.309], [8.58, 1.17, 17.141], [7.625, 3.202, 24.826], [0.881, 4.431, 20.791], [6.251, 3.425, 20.351], [7.596, 2.402, 18.538], [9.591, 7.159, 19.127], [9.375, 4.352, 24.404], [3.669, 1.648, 21.238], [2.099, 2.845, 20.363], [2.371, 0.356, 22.819], [9.558, 0.11, 20.666], [2.29, 6.694, 18.921], [6.132, 10.045, 20.956], [2.375, 4.351, 24.404], [2.421, 5.817, 20.761], [5.877, 2.884, 23.009], [1.613, 5.552, 15.113], [4.125, 5.643, 24.77], [0.623, 1.766, 23.302], [4.139, 8.451, 24.83], [9.545, 5.724, 20.499], [9.397, 0.417, 18.795], [5.878, 4.353, 24.398], [7.632, 8.452, 24.828], [5.883, 8.136, 23.007], [4.05, 6.863, 17.785], [0.661, 1.564, 21.166], [9.376, 5.612, 22.823], [2.747, 10.437, 20.596], [3.108, 4.525, 14.29], [9.386, 9.604, 24.399], [9.386, 8.134, 23.015], [3.562, 4.246, 20.351], [3.206, 8.211, 16.454], [0.656, 6.949, 21.139], [0.638, 8.448, 24.836], [2.55, 1.31, 19.034], [2.649, 2.061, 17.109], [0.764, 8.066, 19.089], [7.628, 1.768, 23.298], [5.886, 9.601, 24.399], [5.639, 5.806, 15.401], [7.594, 6.103, 20.971], [5.88, 0.359, 22.816], [7.624, 5.644, 24.776], [7.633, 7.019, 23.303], [4.13, 0.392, 24.772], [2.374, 2.88, 23.018], [9.381, 0.358, 22.812], [2.369, 5.608, 22.82], [3.333, 5.536, 16.53], [5.769, 3.424, 14.378], [4.212, 6.67, 21.231], [1.335, 3.342, 18.288], [0.627, 5.641, 24.78], [2.384, 9.601, 24.404], [4.328, 9.342, 20.941], [9.375, 2.886, 23.01], [5.865, 0.996, 19.61], [1.463, 7.349, 14.352], [0.469, 5.164, 16.841], [3.031, 0.148, 16.666], [1.033, 10.3, 14.134], [1.029, 9.076, 17.331], [4.465, 4.41, 15.388], [2.556, 9.33, 17.237], [10.063, 1.859, 13.978], [7.612, 7.376, 16.234], [7.384, 9.92, 16.837], [7.411, 2.005, 15.633], [1.44, 1.922, 15.552], [1.675, 8.22, 12.854], [9.969, 0.426, 15.964], [9.741, 2.933, 16.968], [0.202, 4.515, 14.176], [7.944, 9.354, 20.845], [7.078, 2.659, 14.328], [0.435, 0.917, 14.878], [6.871, 2.161, 19.819], [5.669, 8.292, 17.671], [2.99, 9.175, 18.743], [6.662, 8.631, 16.574], [7.07, 1.534, 13.225], [10.49, 4.008, 17.723], [4.205, 3.073, 16.547]]}, "structure_after_r2SCAN": {"cell_angstrom": [10.5, 10.5, 30.0], "elements": "Si O Si O O O O O O Si O O Si O O O Si O O O Si O O O Si O O O O O Si O Si Si Si Si Si Si O O O O O Si Si O O O Si O O Si O Si Si O O Si O Si O O O O Si O O O O O Si O O O O Hf O O O O Hf O O Hf O Hf Hf O O O O O Hf O Hf O Hf O Hf Hf Hf O Hf O Hf O Hf O Hf O O Hf O O Hf O Hf O O O O O O Hf Hf Hf Hf O O O O Hf O O O O O O O O O Hf O O O O O O O O Ge P O O O O O Ge O O O O P P P O O P O P O", "tags": "110101100111101110000000111110101111000111001001001010011001101110010001122221121222121211112112111212122211222112112211121112211222222211112212111111111111111111111111111", "positions_angstrom": [[9.967, 3.373, 13.53], [8.374, 3.633, 13.901], [9.562, 9.841, 6.452], [9.556, 8.672, 9.555], [8.583, 8.67, 5.843], [10.178, 3.283, 11.927], [1.962, 1.912, 11.955], [3.155, 3.699, 8.007], [9.185, 4.072, 5.747], [3.023, 5.641, 11.336], [0.437, -0.028, 10.98], [2.621, 9.645, 12.267], [8.008, 8.233, 9.568], [2.905, 9.26, 7.739], [4.431, 8.862, 9.871], [5.689, 3.681, 9.652], [2.975, 9.357, 9.338], [1.441, 1.63, 7.442], [7.373, 2.01, 5.926], [2.531, 6.176, 7.456], [7.741, 3.559, 6.378], [5.068, 5.57, 7.736], [2.299, 7.861, 5.516], [6.284, 1.317, 8.198], [1.97, 0.385, 11.402], [1.178, 2.937, 9.7], [7.973, 6.984, 10.625], [4.364, 4.94, 11.835], [6.182, 8.517, 15.136], [8.574, 0.166, 7.468], [6.814, 6.959, 14.887], [7.752, 3.458, 8.033], [5.633, 9.115, 10.921], [6.788, 2.603, 9.084], [5.542, 4.068, 11.245], [6.367, 1.428, 11.779], [7.122, 0.737, 6.941], [2.515, 6.272, 5.839], [0.587, 4.054, 7.462], [2.811, 0.35, 9.986], [5.304, 2.622, 11.924], [3.319, 5.782, 9.762], [2.121, 0.061, 5.538], [1.067, 1.28, 5.873], [6.99, 6.606, 11.862], [4.037, 5.784, 5.362], [10.129, 0.573, 5.539], [1.685, 8.478, 9.81], [3.575, 5.255, 8.291], [0.416, 9.106, 6.963], [6.803, 5.006, 11.657], [7.108, 8.424, 6.542], [0.245, 8.071, 11.962], [5.492, 5.781, 6.176], [1.964, 9.177, 6.413], [5.578, 0.015, 11.768], [5.786, 7.72, 11.778], [1.657, 3.068, 8.178], [7.347, 8.009, 8.102], [1.171, 3.182, 11.283], [7.058, 9.368, 10.19], [6.373, 9.893, 6.383], [2.852, 7.022, 12.082], [1.806, 4.623, 11.592], [0.3, 8.901, 10.555], [0.985, 2.749, 5.164], [1.237, 5.369, 5.291], [7.3, 1.864, 10.488], [6.233, 7.219, 5.91], [6.572, 4.59, 5.85], [0.334, 4.105, 5.861], [7.464, 6.736, 13.444], [9.873, 4.407, 18.943], [2.719, 8.039, 23.033], [0.956, 3.105, 24.848], [4.468, 6.925, 23.32], [6.214, 5.518, 22.834], [1.111, 9.487, 20.427], [5.69, 5.812, 18.797], [7.972, 0.298, 24.785], [6.056, 5.335, 20.615], [4.464, 3.109, 24.847], [0.963, 0.296, 24.791], [4.462, 1.674, 23.322], [8.112, 1.554, 21.032], [0.968, 6.922, 23.327], [8.784, 1.17, 17.141], [7.96, 3.108, 24.844], [1.2, 4.386, 20.795], [6.56, 3.389, 20.429], [7.831, 2.398, 18.559], [9.936, 7.083, 19.136], [9.711, 4.258, 24.422], [3.977, 1.58, 21.248], [2.402, 2.798, 20.36], [2.707, 0.262, 22.837], [9.873, 0.081, 20.657], [2.664, 6.678, 18.941], [6.441, 9.957, 20.966], [2.71, 4.257, 24.422], [2.757, 5.771, 20.766], [6.212, 2.789, 23.027], [1.78, 5.531, 15.117], [4.461, 5.549, 24.788], [0.958, 1.671, 23.32], [4.475, 8.357, 24.848], [9.878, 5.671, 20.516], [9.624, 0.428, 18.806], [6.213, 4.259, 24.416], [7.968, 8.358, 24.846], [6.219, 8.041, 23.025], [4.375, 6.785, 17.711], [0.992, 1.494, 21.186], [9.711, 5.518, 22.841], [3.059, 10.388, 20.579], [3.284, 4.526, 14.289], [9.721, 9.51, 24.417], [9.722, 8.039, 23.033], [3.861, 4.186, 20.336], [3.516, 8.178, 16.442], [0.999, 6.89, 21.157], [0.973, 8.354, 24.854], [2.861, 1.286, 19.031], [2.899, 2.025, 17.104], [1.096, 8.002, 19.077], [7.964, 1.674, 23.316], [6.221, 9.507, 24.417], [5.769, 5.869, 15.479], [7.923, 6.088, 21.011], [6.216, 0.265, 22.834], [7.959, 5.55, 24.794], [7.968, 6.925, 23.321], [4.465, 0.298, 24.79], [2.709, 2.786, 23.036], [9.717, 0.264, 22.83], [2.705, 5.513, 22.838], [3.505, 5.459, 16.56], [5.958, 3.474, 14.389], [4.548, 6.601, 21.26], [1.55, 3.262, 18.281], [0.962, 5.546, 24.798], [2.72, 9.507, 24.422], [4.632, 9.278, 20.949], [9.71, 2.792, 23.028], [6.172, 0.957, 19.682], [1.607, 7.347, 14.391], [0.696, 5.141, 16.89], [3.254, 0.12, 16.623], [1.242, 10.326, 14.184], [1.327, 9.001, 17.32], [4.639, 4.396, 15.387], [2.849, 9.29, 17.218], [10.235, 1.856, 14.048], [7.864, 7.353, 16.161], [7.666, 9.891, 16.822], [7.568, 1.969, 15.632], [1.662, 1.964, 15.568], [1.775, 8.183, 12.861], [10.236, 0.437, 16.048], [9.928, 2.938, 16.963], [0.366, 4.499, 14.202], [8.272, 9.314, 20.871], [7.234, 2.652, 14.337], [0.655, 0.944, 14.927], [7.17, 2.131, 19.871], [5.976, 8.254, 17.662], [3.293, 9.184, 18.722], [6.938, 8.61, 16.547], [7.191, 1.552, 13.215], [10.717, 3.965, 17.742], [4.441, 3.039, 16.535]]}, "run_times": ["melt and quench of 2 cells with the learned potential PET-MAD, 64 runs (171 atoms): 2,592 to 8,457 s each on 4 vCPUs (AMD EPYC, Intel Xeon).", "r²SCAN relaxation, 127 runs (171 atoms): 116 to 1,870 s each on 16 vCPUs (AMD EPYC, Intel Xeon).", "HSE06 single point, 4 runs (171 atoms): 499 to 594 s each on 16 vCPUs (AMD EPYC)."]}